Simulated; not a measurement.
{"formula": "PbCeF6", "space_group": "P2/c", "property": "spin–orbit splittings at the band edges", "method": {"name": "r²SCAN with spin–orbit coupling", "program": "dft", "known_error": "In our tests on 11 semiconductors with no atom heavier than tellurium, r²SCAN's split-off energies were typically 5% under the measured ones (in Carrier and Wei, arXiv:cond-mat/0403409), while its gaps are usually too narrow, and its spin splittings have had only one test against measurement (Sakano et al., arXiv:1205.3005)."}, "notes": ["The bands, and so the gap, were made self-consistent with spin–orbit coupling, with no atom moved.", "The crystal has an inversion, which with time reversal keeps every level twofold, so no band's spins are split.", "Coordinates of k are in the reciprocal axes of the conventional cell.", "The remaining notes are on the crystal's structure and ground state.", "With spin–orbit coupling a gap in r²SCAN is usually too narrow, so it needn't be nearer the real one than the gap without."], "caution": "The crystal's structure or ground state is in some doubt; see the notes after the results.", "values": {"r²SCAN_gap_without_the_coupling_eV": 1.88, "r²SCAN_gap_with_the_coupling_eV": 1.74, "valence_top_at": "zone-boundary point k = (0.5, 0, 0)", "conduction_bottom_at": "zone-boundary point k = (0.5, 0.5, 0)", "valence_spin_splitting_meV": 0, "valence_spin_splitting_coefficient_α_eV_Å": 0, "conduction_spin_splitting_meV": 0, "conduction_spin_splitting_coefficient_α_eV_Å": 0}, "structure": {"cell": {"a": 6.779, "b": 5.287, "c": 7.879, "beta": 120.69}, "sites": [["Pb", "2e", 0, 0.0216, 0.25], ["Ce", "2f", 0.5, 0.4764, 0.25], ["F", "4g", 0.1939, 0.3134, 0.6944], ["F", "4g", 0.245, 0.1774, 0.0828], ["F", "4g", 0.3791, 0.299, 0.4619]], "relaxed_in": "r²SCAN", "starting_structure": "a guess, made by putting other elements into another crystal's structure, and relaxing or resizing it with learned potentials"}, "ground_state": {"method": "r²SCAN", "program": "dft", "energy_above_hull_meV_per_atom": 0, "magnetic_order": "none"}, "notes_on_the_results": {"notes": ["Without the coupling, neither edge is a threefold level that lies clear of the other bands, so no split-off energy is given.", "The remaining notes are on the crystal's structure and ground state.", "The crystal's relaxation moved far from the starting structure.", "Learned potentials relaxed some other structures of this formula and put them higher, and DFT didn't calculate them, so one may still be lower.", "Spin–orbit coupling narrows the gap in r²SCAN little, if at all. In our tests on such compounds of Pb, Bi or Po, that gap was typically 20 to 30% narrower than HSE06's, which may itself be too wide."]}, "run_times": {"this_property": ["r²SCAN+SOC single point with band energies (16 atoms, 48 k-points, with a search for the band edges over many further k-points): 12 s on 16 vCPUs (AMD EPYC)."]}}